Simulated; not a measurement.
{"formula": "Ba4CaZr5O15", "space_group": "I-42m", "property": "Bader charges", "method": {"name": "r²SCAN, with Bader's analysis of the density", "program": "our DFT code", "known_error": "In our tests on over 100 crystals, our DFT code's and VASP's mean charges of an element differed by 0.01 e in the median, and by about 0.3 e at most, in perchlorates, where our DFT code's match a calculation with all the electrons."}, "notes": ["A Bader charge is not an oxidation state: in a salt it's usually smaller, and in an alloy it also counts how the atoms share the space.", "Our own script averages the atoms' charges, and gives any maximum of the density on a bond between two like atoms of a non-metal or metalloid to those atoms.", "The remaining notes are on the crystal's structure and ground state.", "The gap in r²SCAN is typically 20 to 30% too narrow, by our tests."], "caution": "The crystal's structure or ground state is in some doubt; see the notes after the results.", "values": {"mean_charges_e": {"Ba": 1.57, "Ca": 1.65, "Zr": 2.64, "O": -1.41}, "mean_basin_volumes_Å3": {"Ba": 22.2, "Ca": 13.5, "Zr": 9.9, "O": 14.1}}, "structure": {"cell": {"a": 5.881, "c": 42.026}, "sites": [["Ba", "2a", 0, 0, 0], ["Ba", "2b", 0, 0, 0.5], ["Ba", "4e", 0, 0, 0.0999], ["Ba", "4e", 0, 0, 0.2011], ["Ba", "4e", 0, 0, 0.3988], ["Ca", "4e", 0, 0, 0.3002], ["Zr", "4d", 0, 0.5, 0.25], ["Zr", "8h", 0, 0.5, 0.0504], ["Zr", "8h", 0, 0.5, 0.1514], ["O", "4c", 0, 0.5, 0], ["O", "8h", 0, 0.5, 0.1009], ["O", "8h", 0, 0.5, 0.2007], ["O", "8i", 0.1954, 0.1954, 0.2541], ["O", "8i", 0.2051, 0.2051, 0.654], ["O", "8i", 0.2117, 0.2117, 0.85], ["O", "8i", 0.2298, 0.2298, 0.0504], ["O", "8i", 0.2299, 0.2299, 0.4497]], "relaxed_in": "r²SCAN", "starting_structure": "a calculated one from the Materials Project"}, "ground_state": {"method": "r²SCAN", "program": "our DFT code", "energy_above_hull_meV_per_atom": 29, "magnetic_order": "none"}, "notes_on_the_results": {"notes": ["The remaining notes are on the crystal's structure and ground state.", "Learned potentials relaxed some other structures of this formula and put them higher, and DFT didn't calculate them, so one may still be lower."]}, "run_times": {"this_property": ["Our DFT code, r²SCAN single point with Bader charges (50 atoms, 81 k-points): 52 s on 16 vCPUs (AMD EPYC)."]}}